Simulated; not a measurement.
{"defect": "a vacancy of O", "passivant": "F", "place": "1.7 Å into the amorphous Al₂O₃ from interface 1, monolayer WSe₂ under amorphous Al₂O₃", "stack": "amorphous Al₂O₃ on monolayer WSe₂", "series": ["the passivants of one O vacancy (at O147, a vacancy of O) in a stack of amorphous Al₂O₃ on monolayer WSe₂, by the passivant"], "model": "The clean cell has 220 atoms and is 13.2 × 11.4 Å in the plane. It repeats 6 Å of monolayer WSe₂ and 13 Å of amorphous Al₂O₃, with no vacuum. The periodic stack alternates unstrained monolayer WSe₂ with amorphous Al₂O₃, whose outermost O atoms are 11 Å apart, across van der Waals gaps. The oxide's faces have 2.7 H atoms per nm², in six hydroxyl groups and one water molecule that is bound to Al. The oxide was melted and quenched alone, between flat walls, on the learned potential NEP89, and then annealed on the learned potential PET-MAD, while a restraint kept the film from polarising along the normal. This one was chosen from 8 that r²SCAN+rVV10 relaxed, by their energies, gaps, built-in fields and odd coordinations. r²SCAN+rVV10 aged it by keeping whichever of 126 local disturbances lowered it, and relaxed its atoms and its period. It is one model of many possible local structures.", "method": "Plane-wave PAW DFT in our DFT code, with waves that fade out about a cutoff of 510 eV and end at 561, the one k-point (¼, ¼, ¼) and 0.01 eV of Gaussian smearing. The meta-GGA r²SCAN and the screened hybrid HSE06 each relaxed all the atoms, at a fixed lattice. In this stack r²SCAN has rVV10 and HSE06 has D3(BJ), and the others have no dispersion. In the model that corrects for periodic images, the sheet has its bulk crystal's permittivities over one layer's spacing, and a further 0.6 Å of vacuum, with smoothed edges, parts it from the insulator on each side. That width was fitted to the far atoms' potentials in 58 charged states of such stacks with glasses, and in five with h-BN. The learned potential PET-MAD, which knows no charge, relaxed 56 starts of the bare defect and 46 with the passivant, and proposed their forms. Rough neutral single points, and then the relaxed states' orbitals, suggested which charges could be stable with the Fermi level between about -1.6 and 3.0 eV on HSE06's scale below. No charge past ±4 was tried, nor past ±2 in a cell that differs from the clean one only by an O atom or an added H. r²SCAN relaxed the likeliest forms, and any that were built by rule, with the charge +2, +1 or 0 when bare and +1, 0 or −1 with the passivant. In each charge that the bare defect or the passivated one held, it also relaxed any new form among the lowest two that another learned potential found from those forms and 32 or more distortions. For the bare and the passivated defect that search had two rounds, whose starts and forms are counted together, repeats included. The second had more and other distortions, and handed up to twice as many forms to r²SCAN. HSE06 relaxed the lowest of them, and further starts. Each charge's lowest state was then solved again with a free spin and a search for lower electronic states. A charge counts only if it stays at the defect, and its periodic images are removed by this study's own solution of Komsa and Pasquarello's model for layered dielectrics. The single points are only of the charges that HSE06 holds. So small a cell can't show a shallow level. A layer's band edges are calculated apart, in the same functional on a k-mesh, and lined up by the potential at its inner atoms. They are the bulk material's, and lack a thin layer's confinement, though a monolayer's are those of the lone sheet. A crystal's have r²SCAN's shift from spin–orbit coupling, which nothing else has, and a glass's lie in the tails of its bands. No energy has vibrations or temperature.", "known_errors": "Against 10 measured activation energies of H₂'s reaction with dangling bonds and of the H's loss, with zero-point terms, HSE06 was 0.35 eV off on average (16% of their size). That missed our marks, but beat predicting no change between like cases. The others' mean misses were: HISS 0.36 eV (17%), r²SCAN 0.39 eV (18%). At the Si and Ge of a channel, its barriers counted from H₂ in the gas were on average 0.33 eV too low (21%), and its energies to free an H atom 0.48 eV too high (18%). Some of the measured barriers count from H₂ dissolved in the oxide, which could move that first error by 0.1 eV (6%) either way. Those are all in Si, SiGe, SiC or SiO₂, and no other material's, passivant's or step's energy was checked. r²SCAN's anharmonic X–H stretches were on average 2.6% from 12 measured ones, some of them on free surfaces. That failed our check, as it did no better between like cases than predicting no change. Against 10 measured levels of dangling bonds at Si and SiC under SiO₂, HSE06 was 0.58 eV off on average (28% of the gap). That failed our check, as it did no better between like cases than predicting no change. On Si its +1/0 levels were on average 0.31 eV too low (28%), and its 0/−1 levels 0.13 eV too high (12%). On SiC those of a C adatom over a second-layer C, which may not be the measured centre, were 2.01 eV too high (62%). Against 46 measured levels of main-group defects in bulk crystals, placed in the middle of such stacks' channels, HSE06 gave a value for 43, and was 0.13 eV off on average (7% of the gap). That missed our marks, but beat predicting no change between like cases. Against 24 measured levels of transition metals placed likewise, HSE06 was 0.18 eV off on average (13% of the gap). That passed our check. Against 9 measured levels in insulators, which are less surely assigned, HSE06 gave a value for 7, and was 0.54 eV off on average (8% of the insulator's calculated gap), mostly too low. That missed our marks, but beat predicting no change between like cases. Against 36 measured valence offsets at insulators, HSE06 was 0.73 eV off on average (36% of their size), mostly too low. That missed our marks, but beat predicting no change between like cases. HSE06's isotropic hyperfine couplings were a median of 22% from 9 measured ones. That missed our marks, but beat predicting no change between like cases. A 4×4 k-mesh moved r²SCAN's formation energies of seven defects by up to 0.03 eV (about 1%) in a stack on Si that is 12 Å wide, and a Si vacancy's by 0.18 eV (about 5%) in one of 11 Å. The search for forms had one round unless the method says two, and it can miss a lower one, above all in a glass. After one round, a harder search put some charge over 0.1 eV lower in r²SCAN in 18 of 70 random defects, by 0.55 eV on average (19% of those formation energies) and up to 1.3. After two, a third round did so in 8 of 50 others, by 0.47 eV on average (23% of those formation energies) and up to 1.0. A state with fewer than two unpaired electrons had our DFT code's light search for lower electronic states, and its standard one lowered none of 180 such states. In 139 defects, VASP's r²SCAN levels on the same structures differed by 0.02 eV on average (0.8% of the first layer's HSE06 gap). In 73 cases drawn at random, a wider search from another seed found a passivated form over 0.1 eV lower in r²SCAN for 21, by up to 3.44 eV (74% of its binding energy). In 69 cases, VASP's r²SCAN binding energy on the same structures differed by 0.03 eV on average (0.5%).", "notes": ["The lone interstitial: In HSE06's charge −1 it brings the new bonds Al49–O174, Al50–O137, Al69–O193, Al75–O193, Al78–O192, Al85–O114, Al94–F221 and Al98–F221.", "Bare: In charge +2 the atoms ended in different forms in HSE06 and r²SCAN, so part of their difference is one of structure.", "Bare: No vacancy was annealed. An ionic glass can close up around an ionised one, so charge +2 may reach lower forms, which would raise its levels. In two bulk cells of amorphous IGZO, anneals gained 0.5 to 0.9 eV, though much of that may have been the glass's own ageing.", "Bare: The defect may have further levels in its own layer's wider gap, since a charge whose orbital lies in the bands of monolayer WSe₂ can't be kept on it here.", "Bare: At a level outside the gap of monolayer WSe₂, one of the two charges would in time give its carrier to those bands. It stays at the defect here, since this thin cell's gap is wider or its own atoms hold it.", "With the passivant: In charge +1 the atoms ended in different forms in HSE06 and r²SCAN, so part of their difference is one of structure.", "With the passivant: In HSE06's charge −1 the whole sheet has slid along the film, as only so small a cell allows. That is in its energy.", "With the passivant: The defect may have further levels in its own layer's wider gap, since a charge whose orbital lies in the bands of monolayer WSe₂ can't be kept on it here."], "conventions": "Edges, levels and orbitals count from each functional's own valence edge of monolayer WSe₂, where that layer comes nearest to the bare defect, though a lone interstitial inside that layer counts from the edge at its own place. A built-in field makes that edge vary with depth, which moves any energy that changes the charge. A binding energy is what it takes to remove the passivant, and a reaction energy is negative where passivation gives energy off. An energy at an edge or at mid-gap has the Fermi level there in monolayer WSe₂, and each defect in its lowest held charge. Atoms keep their numbers in the clean stack, added ones follow those, and z runs across the layers. Each near atom is at its periodic image nearest the defect, so a bond may cross the cell's edge. An IAO charge is an atom's charge in our DFT code's intrinsic atomic orbitals.", "band_edges_eV": {"HSE06": {"monolayer WSe₂": {"valence": 0.0, "conduction": 1.75}, "amorphous Al₂O₃": {"valence": -2.39, "conduction": 3.05}}, "HISS": {"monolayer WSe₂": {"valence": 0.0, "conduction": 1.82}, "amorphous Al₂O₃": {"valence": -2.98, "conduction": 3.53}}, "TASK": {"monolayer WSe₂": {"valence": 0.0, "conduction": 1.49}, "amorphous Al₂O₃": {"valence": -1.87, "conduction": 4.25}}, "r²SCAN": {"monolayer WSe₂": {"valence": 0.0, "conduction": 1.41}, "amorphous Al₂O₃": {"valence": -1.73, "conduction": 2.57}}}, "binding_energy_eV": {"against a free F atom": {"with both in charge +1": {"HSE06": 6.95, "HISS": 7.11, "r²SCAN": 7.09}, "with both in charge 0": {"HSE06": 5.24, "r²SCAN": 5.55}, "at the valence edge": {"HSE06": 6.59, "HISS": 6.6, "r²SCAN": 6.99}, "at mid-gap": {"HSE06": 6.0, "HISS": 6.15, "r²SCAN": 6.28}, "at the conduction edge": {"HSE06": 5.26, "HISS": 5.26, "r²SCAN": 5.58}}, "against interstitial F, as found at one place 4.1 Å into the amorphous Al₂O₃": {"at the valence edge, where HSE06 gives that the charge −1": {"HSE06": 3.94, "r²SCAN": 3.82}, "at mid-gap, where HSE06 gives that the charge −1": {"HSE06": 2.47, "r²SCAN": 2.41}, "at the conduction edge, where HSE06 gives that the charge −1": {"HSE06": 0.86, "r²SCAN": 1.0}}}, "reaction_energy_at_mid-gap_eV": {"exchanging atoms with F₂ molecules": {"HSE06": -5.22, "HISS": -5.5, "r²SCAN": -5.42}, "from HF, giving off 1/2 H₂": {"HSE06": -2.32, "HISS": -2.46, "r²SCAN": -2.6}}, "effect on the gap of monolayer WSe₂": {"bare, it has a deep level in the gap; with the passivant, it has a deep level in the gap": ["HSE06", "HISS"], "bare, it has a deep level in the gap; with the passivant, it has the charge +1 across the gap, as a fixed charge or an ionised donor": ["TASK"], "bare, it is neutral across the gap; with the passivant, it has the charge +1 across the gap, as a fixed charge or an ionised donor": ["r²SCAN"]}, "lowest_held_charges_as_the_Fermi_level_rises_through_that_gap": {"bare": {"HSE06": ["+2", "0"], "HISS": ["+2", "0"], "TASK": ["+2", "+1", "0"], "r²SCAN": ["0"]}, "passivated": {"HSE06": ["+1", "0", "−1"], "HISS": ["+1", "−1"], "TASK": ["+1"], "r²SCAN": ["+1"]}}, "charge_transition_levels_eV": {"bare": {"+2/+1, which are never the lowest together in HSE06": {"HSE06": 0.37, "HISS": 0.52, "TASK": 0.13, "r²SCAN": 0.01}, "+2/0": {"HSE06": 0.14, "HISS": 0.23, "TASK": 0.26, "r²SCAN": -0.05}, "+1/0, which are never the lowest together in HSE06": {"HSE06": -0.08, "HISS": -0.06, "TASK": 0.39, "r²SCAN": -0.11}}, "passivated": {"+1/0": {"HSE06": 1.63, "r²SCAN": 1.44}, "0/−1": {"HSE06": 1.74}}}, "agreement_of_the_functionals": {"spread_of_the_binding_energy_at_mid-gap": "0.28 eV, or 5% of HSE06's binding energy", "all_give_the_reaction_with_the_elements_one_sign": true}, "bare_at_mid-gap_in_HSE06": [{"charge": "0", "net_spin_moment_mu_B": 0, "atoms": [{"atom": "Al106", "bonds_angstrom": {"O184": 1.819, "O116": 1.875, "O191": 2.026, "Al98": 2.618}, "bond_angles_degrees": [77.0, 84.0, 103.6, 113.5, 114.3, 141.7], "iao_charge": 0.85, "iao_charge_in_the_clean_stack": 1.32}, {"atom": "Al98", "bonds_angstrom": {"O193": 1.762, "O176": 1.788, "O128": 1.839, "Al106": 2.618}, "bond_angles_degrees": [90.0, 103.1, 103.5, 103.8, 110.5, 138.7], "iao_charge": 0.97, "iao_charge_in_the_clean_stack": 1.36}, {"atom": "Al92", "bonds_angstrom": {"O114": 1.698, "O208": 1.778, "O116": 1.802, "O115": 1.85}, "bond_angles_degrees": [94.0, 97.4, 109.5, 112.5, 112.7, 131.0], "iao_charge": 1.33, "iao_charge_in_the_clean_stack": 1.32}], "distances_across_the_defect_angstrom": {"Al106–Al98": 2.62, "Al106–Al92": 3.05, "Al98–Al92": 3.29}, "new_bonds_angstrom": {"Al98–Al106": 2.62}, "largest_move_of_a_host_atom_angstrom": {"within 5 Å": 0.42, "beyond": 0.34}, "localised_orbitals": [{"eV": -1.04, "spin": "both", "filling": 1.0, "share_on_the_near_atoms": 0.54, "largest_shares": {"Al106": 0.18, "Al98": 0.15, "O156": 0.05, "W23": 0.03}}], "included_correction_for_periodic_images_eV": 0.0}], "passivated_in_HSE06": [{"charge": "+1", "net_spin_moment_mu_B": 0, "atoms": [{"atom": "F221", "bonds_angstrom": {"Al106": 1.744, "Al98": 1.773}, "bond_angles_degrees": [153.8], "iao_charge": -0.47}, {"atom": "Al104", "bonds_angstrom": {"O209": 1.787, "O210": 1.788, "O183": 1.827, "O201": 1.833}, "bond_angles_degrees": [83.2, 101.1, 101.4, 102.2, 113.4, 147.5], "iao_charge": 1.36, "iao_charge_in_the_clean_stack": 1.34}, {"atom": "O138", "bonds_angstrom": {"Al75": 1.779, "Al102": 1.867, "Al95": 1.911}, "bond_angles_degrees": [101.0, 123.0, 124.1], "iao_charge": -0.9, "iao_charge_in_the_clean_stack": -0.87}, {"atom": "Al106", "bonds_angstrom": {"O184": 1.726, "F221": 1.744, "O116": 1.769, "Se30": 2.46}, "bond_angles_degrees": [94.6, 100.7, 106.4, 108.6, 121.9, 122.3], "iao_charge": 1.27, "iao_charge_in_the_clean_stack": 1.32}, {"atom": "O191", "bonds_angstrom": {"Al78": 1.766, "Al110": 1.837, "Al109": 1.874}, "bond_angles_degrees": [92.1, 110.0, 154.1], "iao_charge": -0.91, "iao_charge_in_the_clean_stack": -0.87}], "new_bonds_angstrom": {"Se30–Al106": 2.46, "Al98–F221": 1.77, "Al106–F221": 1.74}, "broken_bonds_angstrom": {"Al104–O138": 2.54, "Al106–O191": 2.83}, "largest_move_of_a_host_atom_angstrom": {"within 5 Å": 0.75, "beyond": 0.87}, "included_correction_for_periodic_images_eV": 0.12, "near_atoms_angstrom": {"F221": [-0.01, 0.23, -0.03], "Al106": [1.18, -0.93, -0.57], "Al98": [-1.04, 0.99, 1.19], "O116": [0.23, -2.34, -0.08], "O176": [-0.01, 2.31, 1.65], "Al92": [-1.49, -2.37, 0.54], "O114": [-2.64, -1.13, 0.37], "O184": [2.85, -0.77, -0.19], "O193": [-1.51, 0.17, 2.61], "O128": [-2.26, 1.97, 0.38], "O156": [2.41, 1.98, 0.44], "Se30": [0.99, -0.67, -3.01], "O191": [2.12, -1.85, 1.93], "O208": [-0.91, -2.47, 2.22], "Al78": [1.2, -3.18, 1.24], "Al65": [3.59, 0.79, 0.58], "Se18": [-2.33, -0.66, -2.97], "Al109": [3.58, -2.18, 0.8], "Al110": [2.63, -0.71, 3.29], "Al75": [-3.96, 1.83, 0.81], "Al95": [-3.12, 0.33, 3.56], "O138": [-3.88, 1.79, 2.58], "Al102": [-3.37, 3.23, 3.64], "O201": [-5.0, 3.22, 0.6], "O183": [-4.55, 4.32, 2.72], "O209": [6.31, 1.76, 2.46], "Al104": [-5.93, 3.24, 2.18], "O210": [6.0, 4.45, 1.82]}}, {"charge": "0", "net_spin_moment_mu_B": 1, "atoms": [{"atom": "F221", "bonds_angstrom": {"Al98": 1.757, "Al106": 1.807}, "bond_angles_degrees": [161.2], "iao_charge": -0.48}, {"atom": "W41", "bonds_angstrom": {"Se5": 2.497, "Se34": 2.506, "Se31": 2.509, "Se33": 2.527, "Se4": 2.537, "Se30": 2.64}, "iao_charge": 0.3, "iao_charge_in_the_clean_stack": 0.32}, {"atom": "Al104", "bonds_angstrom": {"O210": 1.786, "O209": 1.789, "O201": 1.831, "O183": 1.832}, "bond_angles_degrees": [83.4, 100.1, 101.2, 101.5, 114.1, 148.7], "iao_charge": 1.36, "iao_charge_in_the_clean_stack": 1.34}, {"atom": "O138", "bonds_angstrom": {"Al75": 1.784, "Al102": 1.867, "Al95": 1.911}, "bond_angles_degrees": [100.8, 121.5, 124.5], "iao_charge": -0.9, "iao_charge_in_the_clean_stack": -0.87}, {"atom": "Al106", "bonds_angstrom": {"O184": 1.757, "O116": 1.802, "F221": 1.807, "Se30": 2.475}, "bond_angles_degrees": [89.4, 95.8, 104.9, 112.0, 118.1, 131.0], "iao_charge": 1.08, "iao_charge_in_the_clean_stack": 1.32}, {"atom": "O191", "bonds_angstrom": {"Al78": 1.76, "Al110": 1.82, "Al109": 1.878}, "bond_angles_degrees": [91.4, 110.9, 156.2], "iao_charge": -0.91, "iao_charge_in_the_clean_stack": -0.87}], "new_bonds_angstrom": {"Se30–Al106": 2.48, "Al98–F221": 1.76, "Al106–F221": 1.81}, "broken_bonds_angstrom": {"Al104–O138": 2.5, "Al106–O191": 3.02}, "largest_move_of_a_host_atom_angstrom": {"within 5 Å": 0.89, "beyond": 0.6}, "hirshfeld_spins": {"W41": 0.37, "Al106": 0.14, "Se30": 0.09, "W29": 0.07}, "hyperfine_couplings_MHz": [{"atom": "Se30", "isotope": "Se-77", "isotropic": 828.7, "principal_values": [771.7, 840.1, 874.2]}, {"atom": "Al106", "isotope": "Al-27", "isotropic": 436.4, "principal_values": [422.4, 423.0, 463.7]}, {"atom": "F221", "isotope": "F-19", "isotropic": 58.7, "principal_values": [52.5, 53.6, 70.0]}, {"atom": "W41", "isotope": "W-183", "isotropic": -16.9, "principal_values": [-41.3, -9.3, -0.1]}], "localised_orbitals": [{"eV": 1.22, "spin": "up", "filling": 1.0, "share_on_the_near_atoms": 0.3, "largest_shares": {"W41": 0.23, "Al106": 0.14, "Se30": 0.1, "W29": 0.04}}], "included_correction_for_periodic_images_eV": -0.01}, {"charge": "−1", "net_spin_moment_mu_B": 0, "atoms": [{"atom": "F221", "bonds_angstrom": {"Al98": 1.74, "Al106": 1.899}, "bond_angles_degrees": [166.8], "iao_charge": -0.49}, {"atom": "Al104", "bonds_angstrom": {"O210": 1.786, "O209": 1.786, "O201": 1.827, "O183": 1.834}, "bond_angles_degrees": [83.5, 99.3, 101.5, 101.9, 114.7, 148.3], "iao_charge": 1.36, "iao_charge_in_the_clean_stack": 1.34}, {"atom": "O138", "bonds_angstrom": {"Al75": 1.788, "Al102": 1.867, "Al95": 1.906}, "bond_angles_degrees": [100.7, 121.0, 124.8], "iao_charge": -0.9, "iao_charge_in_the_clean_stack": -0.87}, {"atom": "Al106", "bonds_angstrom": {"O184": 1.807, "O116": 1.868, "F221": 1.899, "Se30": 2.641}, "bond_angles_degrees": [83.8, 91.3, 101.7, 105.0, 112.7, 145.4], "iao_charge": 0.84, "iao_charge_in_the_clean_stack": 1.32}, {"atom": "O191", "bonds_angstrom": {"Al78": 1.758, "Al110": 1.811, "Al109": 1.888}, "bond_angles_degrees": [90.9, 110.9, 157.7], "iao_charge": -0.92, "iao_charge_in_the_clean_stack": -0.87}], "new_bonds_angstrom": {"Se30–Al106": 2.64, "Al98–F221": 1.74, "Al106–F221": 1.9}, "broken_bonds_angstrom": {"Al104–O138": 2.48, "Al106–O191": 3.18}, "largest_move_of_a_host_atom_angstrom": {"within 5 Å": 1.16, "beyond": 1.14}, "localised_orbitals": [{"eV": 1.66, "spin": "both", "filling": 1.0, "share_on_the_near_atoms": 0.27, "largest_shares": {"Al106": 0.16, "W41": 0.13, "W45": 0.07, "W26": 0.07}}], "included_correction_for_periodic_images_eV": -0.05}], "higher_forms_with_the_passivant": {"charge +1": {"r²SCAN": [{"eV_higher": 0.05, "net_spin_moment_mu_B": 0, "new_bonds_angstrom": {"Al88–O153": 2.2, "Al98–F221": 1.77, "Al106–F221": 1.74}}, {"eV_higher": 0.08, "net_spin_moment_mu_B": 0, "new_bonds_angstrom": {"Se30–Al106": 2.69, "Al98–O114": 2.14, "Al98–F221": 1.79, "Al106–O156": 1.96, "Al106–F221": 1.78}, "broken_bonds_angstrom": {"Al106–O191": 2.85}}, {"eV_higher": 0.31, "net_spin_moment_mu_B": 0, "new_bonds_angstrom": {"Al98–O114": 1.9, "Al98–F221": 1.88, "Al106–O156": 1.8, "Al106–O176": 1.81, "Al106–F221": 1.76}, "broken_bonds_angstrom": {"Al49–O164": 2.55, "Al63–O176": 2.82, "Al73–O176": 2.75, "Al74–O200": 3.13, "Al104–O138": 2.47, "Al106–O116": 3.63, "Al106–O191": 3.03}}, {"eV_higher": 0.4, "net_spin_moment_mu_B": 0, "new_bonds_angstrom": {"Al50–O137": 2.14, "Al74–O193": 2.05, "Al75–O114": 2.0, "Al78–O192": 1.81, "Al92–O170": 1.78, "Al98–O114": 1.81, "Al98–F221": 1.8, "Al106–F221": 1.74}, "broken_bonds_angstrom": {"Al49–O192": 3.07, "Al74–O200": 3.14, "Al92–O114": 3.49, "Al93–O205": 2.47, "Al95–O150": 2.58, "Al96–O170": 2.71, "Al100–O142": 3.02, "Al107–O164": 2.6, "Al108–O137": 2.86, "Al109–O191": 2.38}}]}, "charge 0": {"r²SCAN": [{"eV_higher": 0.55, "net_spin_moment_mu_B": 1, "new_bonds_angstrom": {"Al98–F221": 1.87, "Al106–F221": 1.84}}]}}, "charges_tried_and_not_held_with_the_passivant": {"HISS": {"0": "an electron lay in the stack's own empty states, wholly or in part"}, "TASK": {"0": "an electron lay in the stack's own empty states, wholly or in part", "−1": "an electron lay in the stack's own empty states, wholly or in part"}, "r²SCAN": {"−1": "an electron lay in the stack's own empty states, wholly or in part"}}, "run_times": ["r²SCAN relaxation in our DFT code (220 atoms): 133 s on 16 vCPUs (AMD EPYC).", "search of the defect's forms with the learned potential PET-MAD, 6 runs (219 to 221 atoms): 190 to 434 s each on 16 vCPUs (AMD EPYC, Intel Xeon).", "r²SCAN single point with a search for lower states in our DFT code (220 atoms): 331 s on 16 vCPUs (AMD EPYC).", "r²SCAN rough single points on the proposed forms in our DFT code, 16 runs (219 to 221 atoms): 32 to 150 s each on 16 vCPUs (AMD EPYC 9755, Intel Xeon 6975P-C).", "r²SCAN relaxation in our DFT code, 51 runs (219 to 221 atoms): 16 to 38 s each on one H100.", "relaxations with a learned potential, and not DFT, 12 runs (219 to 221 atoms): 7 to 20 s each on one shared H100.", "r²SCAN single point with a search for lower states in our DFT code, 6 runs (219 to 221 atoms): 15 to 20 s each on one H100.", "HSE06 relaxation in our DFT code (220 atoms): 34 s on one H200.", "HSE06 single point with a search for lower states in our DFT code (220 atoms): 45 s on one H200.", "HSE06 relaxation in our DFT code, 11 runs (219 to 221 atoms): 20 to 45 s each on one H100.", "HSE06 single point with a search for lower states in our DFT code, 7 runs (219 to 221 atoms): 40 to 49 s each on one H100.", "HISS single point with a search for lower states in our DFT code, 7 runs (219 to 220 atoms): 61 to 76 s each on one H100.", "TASK single point with a search for lower states in our DFT code, 6 runs (219 to 220 atoms): 15 to 22 s each on one H100.", "TASK single point with a search for lower states in our DFT code (220 atoms): 304 s on 16 vCPUs (AMD EPYC)."]}